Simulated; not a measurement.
{"formula": "CaHgGa2Cl8", "space_group": "R-3", "property": "band gap", "method": {"name": "HSE06, without phonons or spin–orbit coupling, but for the values that name the coupling", "program": "dft", "known_error": "In our tests on 31 oxides and halides of Zn, Cd, Ga, In, Ge, Sn or Sb, HSE06's gap was nearly always narrower than the measured one, by 0.55 eV on average."}, "notes": ["The change that spin–orbit coupling makes to the gap is from HSE06 made self-consistent with it.", "Coordinates of k are in the reciprocal axes of the conventional cell."], "caution": "The crystal's structure or ground state is in some doubt; see the notes after the results.", "structure": {"cell": {"a": 6.417, "c": 27.342}, "sites": [["Ca", "3a", 0, 0, 0], ["Hg", "3b", 0, 0, 0.5], ["Ga", "6c", 0, 0, 0.2448], ["Cl", "6c", 0, 0, 0.1674], ["Cl", "18f", 0.014, 0.3262, 0.2758]], "relaxed_in": "r²SCAN+rVV10", "starting_structure": "a calculated one from the Alexandria database"}, "values": {"band_gap_eV": 3.37, "gap_type": "indirect", "valence_top_at": "zone-boundary point k = (0.5, 0, 0.5)", "conduction_bottom_at": "Γ", "least_direct_gap_eV": 3.5, "least_direct_gap_at": "zone-boundary point k = (0, 0.5, 1)", "band_gap_with_spin_orbit_eV": 3.39, "least_direct_gap_with_spin_orbit_eV": 3.52}, "ground_state": {"method": "r²SCAN+rVV10", "program": "dft", "energy_above_hull_meV_per_atom": 51, "band_gap_eV": 2.88, "band_gap_with_spin_orbit_eV": 2.89, "magnetic_order": "none"}, "notes_on_the_results": {"notes": ["The remaining notes are on the crystal's structure and ground state.", "The crystal's relaxation moved far from the starting structure."]}, "run_times": {"this_property": ["HSE06 single point with band energies, 2 runs (12 atoms): 12 s (16 k-points, bands at 1 k-point) and 23 s (32 k-points, bands at 2 k-points) on 16 vCPUs (Intel Xeon).", "HSE06+SOC single point with band energies (12 atoms, 16 k-points, bands at 1 k-point): 94 s on 16 vCPUs (Intel Xeon).", "Together these used 34 vCPU-minutes."]}}